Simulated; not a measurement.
{"formula": "Zn3As2", "space_group": "P4_2/nmc", "property": "the gap in a hybrid whose exact exchange follows the crystal's screening at every distance", "method": {"name": "a range-separated dielectric-dependent hybrid, starting from the crystal as relaxed in r²SCAN", "program": "dft", "run_in": "DD-RSH-CAM", "by_quantity": ["band gap: DD-RSH-CAM; without spin–orbit coupling, which may invert its bands"], "in_general": "DD-RSH-CAM (Chen et al., 2018, Phys. Rev. Materials 2, 073803) has full exact exchange at short range, and at long range a share 1/ε∞, by r²SCAN. Elements beyond Ni bring spin–orbit coupling, except beside some lanthanides. Zero-point motion is omitted. On 37 semiconductors without O or Cu, at measured cells, its mean error was 0.16 eV, and plain HSE06's 0.22. Many oxides' gaps are 0.5 to 1 eV too wide. The DFT code gives the permittivity, the screening and the levels. Our own scripts fit the range, and find the band edges, taking levels between the k-mesh's points from a like hybrid of shorter range."}, "notes": ["The DFT code calculated the crystal as relaxed in r²SCAN, with no atom moved, and made its orbitals self-consistent in the dielectric-dependent hybrid DD-RSH-CAM. Here its share of exact exchange falls from 100% at short range to 6.8% at long range, and the rest is PBE's. The share is half way down when two electrons are 0.39 Å apart."], "caution": "Some of these results are doubtful; see the notes after them.", "structure": {"origin_choice": 2, "cell": {"a": 8.316, "c": 11.736}, "sites": [["Zn", "8g", 0.25, 0.0302, 0.136], ["Zn", "8g", 0.25, 0.5029, 0.3951], ["Zn", "8g", 0.25, 0.5285, 0.8607], ["As", "4c", 0.75, 0.25, 0.0022], ["As", "4d", 0.25, 0.25, 0.4962], ["As", "8f", 0.002, 0.998, 0.25]], "relaxed_in": "r²SCAN", "starting_structure": "a calculated one from the Materials Project"}, "values": {"band_gap_by_DD-RSH-CAM_in_eV": null, "excess_of_the_least_direct_gap_over_the_band_gap_by_DD-RSH-CAM_in_eV": null, "electronic_permittivity_by_r²SCAN": 14.69, "inverse_range_of_the_screening_in_Å⁻¹": 1.21}, "notes_on_the_results": {"notes": ["The share at long range is the inverse of the electronic permittivity, which by perturbation theory in r²SCAN is 14.7, the mean of the principal values 14.6, 14.6 and 14.8.", "The inverse range, μ = 1.21 Å⁻¹, is fitted to the screening, as calculated at 1874 wavevectors in the random-phase approximation on r²SCAN's bands.", "Band gap in DD-RSH-CAM, without spin–orbit coupling: 0.76 eV, direct, at Γ.", "The gap with the coupling isn't given. The coupling leaves r²SCAN with a gap of only 0.13 eV, so this calculation can't rule out that it inverts the bands, which this hybrid would misjudge."]}, "run_times": {"this_calculation": ["r²SCAN DFPT permittivity and Born charges with their ground state, 2 runs (40 atoms): 23 min (245 k-points, 1,440-point k-mesh for the field's response in a reduced basis) and 26 min (64 k-points, 240-point k-mesh for the field's response in a reduced basis) on 32 vCPUs (AMD EPYC).", "RPA@r²SCAN dielectric matrix at one q-point with its ground state (40 atoms, 1 k-point, 3,386 empty bands, 100 eV screening cutoff): 2.7 min on 16 vCPUs (AMD EPYC).", "DD-RSH-CAM single point (40 atoms, 8 k-points): 2.9 min on 32 vCPUs (Intel Xeon).", "DD-RSH-CAM's screened stand-in single point with band energies (40 atoms, 8 k-points, bands at 3 k-points): 5.3 min on 32 vCPUs (Intel Xeon).", "r²SCAN+SOC single point with band energies (40 atoms, 3×3×3 k-mesh, with a search for the band edges over many further k-points): 65 min on 16 vCPUs (AMD EPYC).", "Together these used 49 vCPU-hours."]}}